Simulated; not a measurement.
{"formula": "LaMg3Sb3", "space_group": "R-3", "property": "relaxed structure and formation energy", "method": {"name": "r²SCAN+rVV10", "program": "dft", "known_error": "On compounds with a large volume per atom in our tests, it missed measured formation enthalpies by 0.06 eV per atom and volumes by 1.7% on average. Its competing phases and elements may have used one too. Put on one zero, their energies agreed within 0.13 meV per atom in nine of ten, but about one magnetic run in fifty ended in another state."}, "notes": ["A learned potential took the relaxation's first steps, and DFT finished it. No distortion of lower symmetry was looked for, except any that an order of spins or orbitals brings, so the crystal may be unstable against one.", "The values with spin–orbit coupling rest on a further run, with no atom moved. All the others leave it out.", "The hull is built from a list of measured and predicted phases of these elements, in the same method. Most of those were relaxed by a learned potential and then loosely by DFT, which in a few left the potential's cell as it was.", "The formation energy is relative to double hcp La, hcp Mg and rhombohedral Sb.", "Our list of phases has no other structure of this formula, so none was compared.", "Without spin–orbit coupling, a narrow gap in r²SCAN+rVV10 of a compound of Sb, Te, Hg or Tl can be too wide as well as too narrow.", "With spin–orbit coupling a gap in r²SCAN+rVV10 is usually too narrow, so it needn't be nearer the real one than the gap without."], "values": {"formation_energy_eV_per_atom": -0.787, "energy_above_hull_meV_per_atom": 0, "cohesive_energy_eV_per_atom": 3.37, "band_gap_eV": 1.03, "gap_is_direct": false, "least_direct_gap_eV": 1.56, "density_g_per_cm3": 4.44, "volume_Å3_per_atom": 30.81, "magnetic_order": "none", "formation_energy_with_spin_orbit_eV_per_atom": -0.787, "band_gap_with_spin_orbit_eV": 0.89, "least_direct_gap_with_spin_orbit_eV": 1.5, "dimensions_of_bonding": 3, "is_polar": false, "nearest_neighbours_Å": {"Mg–Sb": 2.84, "La–Sb": 3.26}, "neighbours": {"La": "6 Sb (3 at 3.26 and 3 at 3.28 Å) and 6 Mg (3 at 3.87 and 3 at 3.92 Å)", "Mg": "4 Sb at 2.84 to 2.91 Å, 3 Mg (1 at 3.36 and 2 at 3.39 Å) and 2 La at 3.87 and 3.92 Å", "Sb": "4 Mg at 2.84 to 2.91 Å and 2 La at 3.26 and 3.28 Å"}, "lowest_mixture_of_other_formulas": [{"formula": "Mg3Sb2", "space_group": "Ia-3", "share_of_atoms": 0.714, "formation_energy_eV_per_atom": -0.492, "structure_is_from": "the Materials Project"}, {"formula": "LaSb", "space_group": "Fm-3m", "share_of_atoms": 0.286, "formation_energy_eV_per_atom": -1.52, "structure_is_from": "the Materials Project"}], "energy_above_that_mixture_meV_per_atom": -1}, "structure": {"cell": {"a": 8.122, "c": 22.649}, "sites": [["La", "6c", 0, 0, 0.1662], ["Mg", "18f", 0.0041, 0.3263, 0.6221], ["Sb", "18f", 0.0027, 0.3416, 0.4174]], "relaxed_in": "r²SCAN+rVV10", "before_relaxation": {"source": "a calculated one from the Alexandria database", "space_group": "R-3", "cell": {"a": 8.201, "c": 22.675}, "sites": [["La", "6c", 0, 0, 0.1661], ["Mg", "18f", 0.0038, 0.3282, 0.6219], ["Sb", "18f", 0.0025, 0.3401, 0.4185]]}}, "notes_on_the_results": {"notes": ["The Mg₃Sb₂ in the mixture lies 7 meV per atom below its usual form, which is in space group P-3m1 (COD 1539534).", "The relaxed crystal is itself among the listed phases, one from Alexandria.", "No moments survive from a start with parallel spins.", "The band gap is indirect, from Γ to a point near k = (0, 0.5, 0.6). The least direct gap lies at a point near k = (0.35, 0.03, 0.19). Here k is in the reciprocal axes of the conventional cell."]}, "run_times": {"relaxation_and_ground_state": ["The learned potential PET-MAD, first guess at the structure, which DFT may not use (14 atoms): 14 s on 4 vCPUs (AMD EPYC).", "r²SCAN+rVV10 single point, 2 runs (14 atoms): 7 s (16 k-points) and 10 s (25 k-points, spin-polarised) on 4 vCPUs (AMD EPYC).", "r²SCAN+rVV10 single point (14 atoms, 98 k-points): 7 s on 16 vCPUs (AMD EPYC).", "r²SCAN+rVV10 relaxation (14 atoms, 25 k-points, 5 steps): 9 s on 16 vCPUs (AMD EPYC).", "r²SCAN+rVV10 single point with band energies, 3 runs (14 atoms, 25 k-points): from 8 s (bands at 30 k-points) to 10 s (bands at 47 k-points) on 16 vCPUs (AMD EPYC), summing to 27 s.", "r²SCAN+rVV10 single point with band energies, 3 runs (14 atoms, 25 k-points, bands at 15 k-points): 11 s each on 4 vCPUs (AMD EPYC), summing to 33 s.", "r²SCAN+rVV10+SOC single point with band energies, 2 runs (14 atoms, 16 k-points): 12 s (with a search for the band edges over many further k-points) and 15 s (bands at 12 k-points) on 16 vCPUs (AMD EPYC).", "Together these used 23 vCPU-minutes."]}}